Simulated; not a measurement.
{"material": "Sc2BC2", "space_group": "I4/mmm (139)", "method": "Plane-wave PAW DFT in our DFT code, on a perfect, fully ordered crystal, which may really be disordered, or stable only at another pressure or temperature. The main method, r²SCAN, relaxed it at 0 K within its space group, and searched its primitive cell for a lower electronic or magnetic state. Its Fermi surface is in r²SCAN, PBEsol, LAK (the meta-GGA of Lebeda, Aschebrock and Kümmel) and HSE06, all from that structure and any moments, with no further search. Spin–orbit coupling is left out unless it's named. The interpolated bands were cut into sheets at a row of energies, for a thermal mean at 295 K, and Chambers's formula was summed over the electrons' semiclassical orbits on them, without magnetic breakdown. Except in any section on phonons, the scattering isn't calculated. Every state is assumed to have either the same mean free path λ or the same relaxation time, whose size then cancels from the weak-field Hall coefficient. In PBEsol the sheets are the program's coarser ones, since the run with the usual ones failed. The Hall tensors for assumed scattering in PBEsol, at 295 K, and any bands' parts of them, come instead from further runs, in which our own code summed the weak-field limit of Chambers's formula over the sheets' triangles, with no orbits. Those sheets were cut at the usual accuracy, though in PBEsol without the program's optional refinement.", "definitions": "The Hall tensor R is that of E = (R B) × J, and is negative for electrons. Its mean is a third of its trace. The Hall density is 1/|eR|, from that mean, and counts the carriers only for a single round pocket. ρλ is the resistivity times an equal path, and its mean is that of the mean conductivity. The Hall mobility is the size of the mean R over the mean resistivity, so in an anisotropic metal it mixes directions. It's left out where the anisotropy is extreme, or puts it above the mobility for every choice of axes. The ballistic conductance is per area of the named plane. x lies along a, y in the plane of a and b, and z at right angles to both.", "tests": "Our tests, as shares of a Hall tensor's largest component (or of 0.5e-10 m³/C, if that is more), for assumed scattering: in the main method, finer meshes and sheets moved about 4,000 metals' tensors at 0 K by a median 0.3%, about one in 100 by over 10%, and the worst by 56%. Our own sum over the triangles stands in for the orbits where the usual sheets failed, where ρλ differs over tenfold between directions, or where the tensors at 0 and 295 K lie very far apart. In PBEsol, VASP with BoltzTraP2 repeated 131 cells of up to 8 atoms within a median 2.5% for equal paths and 5% for equal times, though a tenth were over about 20% off, and the worst 73%. The finer settings moved the mean transverse magnetoresistance at 100 T nm by a median 0.3% of itself and up to 20%, where it's over 0.001%. HSE06's k-mesh is twice as coarse as the others', and neither it nor the phonons' meshes were tested.", "lab_check": "Our Hall coefficients missed their lab check, which was fixed beforehand for equal paths. In 15 nonmagnetic compounds at room temperature, two of them silicides and none an aluminide, the main method's differed from the measured ones by a median 59%, with one sign wrong, and 5 of 14 elements' signs were wrong too. For equal times the compounds' differed by 57%, with no sign wrong. With the phonons' own scattering they differed by 39%, with no sign wrong, in the 14 that gave a value. Most of the measurements are of films or were read off figures, and three doubtful ones were left out. Other studies of three of our worst misses, which we looked for only afterwards, differ from those used by up to tenfold and lie nearer to ours, so these figures may overstate our errors up to twofold.", "doubts": ["Some of these results are doubtful; see the notes after them."], "with_the_phonons'_scattering": {"method": "The linearised Boltzmann equation was solved at 295 K, at each functional's own 0 K lattice and without spin–orbit coupling, with harmonic phonons and their couplings from density-functional perturbation theory. It leaves out thermal expansion, anharmonicity, defects and all other scattering. The mean free path is ρλ over the resistivity, averaged over three axes.", "by_method": {"r²SCAN": {"Hall_coefficient_1e-10_m3_C": {"field along a": -0.22, "field along c": -0.622, "mean": -0.354}, "resistivity_uohm_cm": {"along a": 29.6, "along c": 12.1, "mean": 20.0}, "mean_free_path_nm": 7.54, "Hall_mobility_cm2_V_s": 1.8, "cell_lengths_A": [3.333, 3.333, 10.658]}}, "the_resistivity's_lab_check": "This method missed its lab check. At room temperature the main method differed from the measured phonon-limited resistivities of 10 compounds by a factor of 1.6 on average (7 too low). Studies of one compound can differ by 70%. It differed from 16 less certain values, most of which include defects' resistance, by a factor of 1.9 on average (15 too low)."}, "Hall_coefficient_at_295_K_for_assumed_scattering_1e-10_m3_C": {"r²SCAN": {"equal_mean_free_paths": {"field along a": 0.146, "field along c": -1.03, "mean": -0.248}, "equal_relaxation_times": {"field along a": -0.576, "field along c": -1.25, "mean": -0.801}}, "PBEsol": {"equal_mean_free_paths": {"field along a": 0.395, "field along c": 1.94, "mean": 0.908}, "equal_relaxation_times": {"field along a": -0.348, "field along c": 1.81, "mean": 0.373}}, "LAK": {"equal_mean_free_paths": {"field along a": 0.34, "field along c": -1.4, "mean": -0.241}, "equal_relaxation_times": {"field along a": -0.537, "field along c": -1.29, "mean": -0.788}}, "HSE06": {"equal_mean_free_paths": {"field along a": 0.48, "field along c": -1.41, "mean": -0.149}, "equal_relaxation_times": {"field along a": -0.446, "field along c": -0.3, "mean": -0.397}}}, "its_mean_for_equal_paths": {"sign": "The methods disagree on its sign.", "range_across_methods_1e-10_m3_C": 1.16, "as_percent_of_their_mean_size": 300.0}, "from_that_mean": {"r²SCAN": {"sign": "as of electrons", "Hall_density_1e22_per_cm3": 25.2, "Hall_density_per_atom": 2.98, "Hall_mobility_for_each_nm_of_path_cm2_V_s": 0.159}, "LAK": {"sign": "as of electrons", "Hall_density_1e22_per_cm3": 25.9, "Hall_density_per_atom": 3.07, "Hall_mobility_for_each_nm_of_path_cm2_V_s": 0.152}, "HSE06": {"sign": "as of electrons", "Hall_density_1e22_per_cm3": 41.8, "Hall_density_per_atom": 4.95, "Hall_mobility_for_each_nm_of_path_cm2_V_s": 0.0919}}, "by_band_in_r²SCAN_for_equal_paths": {"about": "The bands near the Fermi level, upwards in energy, but for those with next to no part. Two that a screw axis sticks together on a face of the zone count as one.", "bands": [{"percent_of_the_conductivity": 0.0, "part_of_the_mean_Hall_coefficient_1e-10_m3_C": 0.012}, {"percent_of_the_conductivity": 1.8, "part_of_the_mean_Hall_coefficient_1e-10_m3_C": 0.568}, {"percent_of_the_conductivity": 98.2, "part_of_the_mean_Hall_coefficient_1e-10_m3_C": -0.828}]}, "magnetoresistance": {"about": "The rise of the resistivity in a field, in % and to no finer than 0.001, for equal paths. It depends only on the field times the path. A mean is over fields and currents along x, y and z. These values have no lab check.", "transverse_mean": {"r²SCAN": {"100 T nm": 0.71, "1000 T nm": 16.0}, "PBEsol": {"100 T nm": 0.82, "1000 T nm": 16.0}, "LAK": {"100 T nm": 0.52, "1000 T nm": 14.0}, "HSE06": {"100 T nm": 0.34, "1000 T nm": 13.0}}, "longitudinal_mean": {"r²SCAN": {"100 T nm": 0.31, "1000 T nm": 9.0}, "PBEsol": {"100 T nm": 0.35, "1000 T nm": 8.7}, "LAK": {"100 T nm": 0.24, "1000 T nm": 8.7}, "HSE06": {"100 T nm": 0.17, "1000 T nm": 8.5}}, "in_r²SCAN_at_100_T_nm": {"field along x": {"current along x": 0.41, "current along y": 0.68, "current along z": 0.52}, "field along y": {"current along x": 0.68, "current along y": 0.41, "current along z": 0.52}, "field along z": {"current along x": 0.92, "current along y": 0.92, "current along z": 0.12}}}, "Fermi_surface": {"r²SCAN": {"rho_lambda_1e-16_ohm_m2": {"along a": 20.6, "along c": 10.6, "mean": 15.6}, "mean_speed_1e5_m_s": 4.74, "ballistic_conductance_1e15_S_m2": {"(001)": 0.594, "(100)": 0.372, "(110)": 0.394, "(101)": 0.417, "(111)": 0.422}}, "PBEsol": {"rho_lambda_1e-16_ohm_m2": {"along a": 19.8, "along c": 10.2, "mean": 15.1}, "mean_speed_1e5_m_s": 4.57, "ballistic_conductance_1e15_S_m2": {"(001)": 0.614, "(100)": 0.39, "(110)": 0.406, "(101)": 0.436, "(111)": 0.435}}, "LAK": {"rho_lambda_1e-16_ohm_m2": {"along a": 20.9, "along c": 10.7, "mean": 15.8}, "mean_speed_1e5_m_s": 4.79, "ballistic_conductance_1e15_S_m2": {"(001)": 0.588, "(100)": 0.366, "(110)": 0.389, "(101)": 0.41, "(111)": 0.417}}, "HSE06": {"rho_lambda_1e-16_ohm_m2": {"along a": 21.0, "along c": 11.2, "mean": 16.3}, "mean_speed_1e5_m_s": 5.65, "ballistic_conductance_1e15_S_m2": {"(001)": 0.565, "(100)": 0.358, "(110)": 0.385, "(101)": 0.401, "(111)": 0.412}}}, "at_0_K": {"Hall_coefficient_1e-10_m3_C": {"r²SCAN": {"equal_mean_free_paths": {"field along a": -0.147, "field along c": -1.06, "mean": -0.451}, "equal_relaxation_times": {"field along a": -0.682, "field along c": -1.14, "mean": -0.833}}}, "largest_change_of_a_component_with_finer_meshes_and_sheets_in_r²SCAN": {"equal_mean_free_paths": {"1e-10_m3_C": 0.001, "percent_of_the_largest_component": 0.1}, "equal_relaxation_times": {"1e-10_m3_C": 0.002, "percent_of_the_largest_component": 0.2}}}, "second_code": {"method": "VASP 6.6.1's PBEsol bands on the same structure, interpolated by BoltzTraP2 and summed at 295 K by our own code. That interpolation converges slowly where bands cross, so its values on a coarser mesh are given too.", "Hall_coefficient_1e-10_m3_C_from_7056_distinct_k_points": {"equal_mean_free_paths": {"field along a": 0.42, "field along c": 2.04, "mean": 0.958}, "equal_relaxation_times": {"field along a": -0.337, "field along c": 1.73, "mean": 0.352}}, "Hall_coefficient_1e-10_m3_C_from_3234_distinct_k_points": {"equal_mean_free_paths": {"field along a": 0.467, "field along c": 2.07, "mean": 1.0}, "equal_relaxation_times": {"field along a": -0.248, "field along c": 2.01, "mean": 0.505}}, "largest_difference_from_dft's_PBEsol_as_percent_of_its_largest_component": {"equal_mean_free_paths": 5.2, "equal_relaxation_times": 4.7}}, "copper_calculated_likewise": {"Hall_coefficient_at_295_K_1e-10_m3_C": {"with_the_phonons'_scattering": {"r²SCAN": -0.399, "PBEsol": -0.389, "RPBE": -0.477}, "equal_mean_free_paths": {"r²SCAN": -0.357, "PBEsol": -0.358, "LAK": -0.35, "HSE06": -0.375}, "equal_relaxation_times": {"r²SCAN": -0.452, "PBEsol": -0.453, "LAK": -0.444, "HSE06": -0.472}}, "transverse_magnetoresistance_at_100_T_nm_percent": {"r²SCAN": 0.027, "PBEsol": 0.027, "LAK": 0.027, "HSE06": 0.028}}, "structure_in_r²SCAN": {"conventional_cell": {"lengths_A": [3.3333, 3.3333, 10.6579], "angles_deg": [90.0, 90.0, 90.0]}, "primitive_vectors_A": [[-1.6666, 1.6666, 5.329], [1.6666, -1.6666, 5.329], [1.6666, 1.6666, -5.329]], "fractional_sites": [["Sc", 0.3476, 0.3476, 0.0], ["Sc", 0.6524, 0.6524, 0.0], ["B", 0.0, 0.0, 0.0], ["C", 0.1386, 0.1386, 0.0], ["C", 0.8614, 0.8614, 0.0]]}, "notes_on_the_results": {"doubts": ["For a field along at least one axis, the Hall coefficient's sign depends on the scattering.", "In r²SCAN its bands' parts of the mean Hall coefficient for equal paths nearly cancel, so unequal scattering could change even its sign."]}, "run_times": ["r²SCAN relaxation of the crystal, with a search for lower electronic states, in our DFT code (5 atoms): 171 s on 32 vCPUs (AMD EPYC).", "r²SCAN Fermi sheets at 295 K, with their orbits in a magnetic field, in our DFT code (5 atoms): 524 s on 16 vCPUs (AMD EPYC 9755).", "r²SCAN Fermi sheets at 0 K, with their orbits in a magnetic field, in our DFT code, 2 runs (5 atoms): 33 to 52 s each on 16 vCPUs (AMD EPYC, Intel Xeon).", "PBEsol Fermi sheets at 295 K, with their orbits in a magnetic field, in our DFT code, in which at least one calculation stopped for want of memory: 43 s on 16 vCPUs (Intel Xeon).", "PBEsol Fermi sheets at 295 K, with their orbits in a magnetic field, in our DFT code (5 atoms): 20 s on 16 vCPUs (AMD EPYC).", "LAK Fermi sheets at 295 K, with their orbits in a magnetic field, in our DFT code (5 atoms): 132 s on 16 vCPUs (AMD EPYC).", "HSE06 Fermi sheets at 295 K, with their orbits in a magnetic field, in our DFT code (5 atoms): 105 s on 16 vCPUs (AMD EPYC).", "r²SCAN phonons and their Hall coefficient, in our DFT code (5 atoms): 1,932 s on 32 vCPUs (Intel Xeon).", "PBEsol Fermi sheets at 295 K, for the sum over their triangles, in our DFT code (5 atoms): 77 s on 16 vCPUs (Intel Xeon)."]}